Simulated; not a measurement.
{"formula": "Tl5Nb2S4Br9", "space_group": "Immm", "property": "lattice thermal conductivity", "of": {"temperature_K": 300}, "method": {"name": "harmonic phonons by finite displacements in r²SCAN+rVV10", "program": "Our DFT code for the forces and phonopy 4.13 for the interpolation, with our own scripts for the force constants and sums", "known_error": "In our tests of r²SCAN, 11 of 136 crystals with a measured structure had an imaginary mode, and in 7 crystals whose lowest mode was at 20i to 73i cm⁻¹, VASP's lay within 9 cm⁻¹ of it."}, "notes": ["Wavevectors q are in the reciprocal axes of the conventional cell.", "The vibrations are calculated without spin–orbit coupling, which can shift them with such heavy atoms.", "The remaining notes are on the crystal's structure and ground state.", "The gap in r²SCAN+rVV10 is typically 20 to 30% too narrow, by our tests."], "structure": {"cell": {"a": 7.139, "b": 10.101, "c": 15.888}, "sites": [["Tl", "2a", 0, 0, 0], ["Tl", "8l", 0, 0.282, 0.3364], ["Nb", "4j", 0.5, 0, 0.4098], ["S", "8n", 0.2496, 0.4003, 0], ["Br", "2b", 0, 0.5, 0.5], ["Br", "8l", 0, 0.2342, 0.1353], ["Br", "8m", 0.2494, 0, 0.2839]], "relaxed_in": "r²SCAN+rVV10", "starting_structure": "a calculated one from the Materials Project"}, "values": {"conductivity_W_per_m_K": null}, "ground_state": {"method": "r²SCAN+rVV10", "program": "our DFT code", "energy_above_hull_meV_per_atom": 4, "magnetic_order": "none"}, "notes_on_the_results": {"notes": ["No conductivity was calculated, since the Boltzmann equation needs every phonon to be real.", "There are imaginary modes at 3 of the 5 wavevectors that were calculated. The lowest calculated mode is 19i cm⁻¹ at q = (0, 1/2, 1/2). It has 63% of its kinetic energy on Tl and 37% on Br, and moves the atoms mostly along a. Br moves furthest. So the crystal would probably distort at 0 K, unless zero-point motion prevents it. Heat can make such a structure stable, which harmonic phonons can't show."]}, "run_times": {"this_property": ["Our DFT code, r²SCAN+rVV10 single point, 88 runs: from 12 s (20 atoms, 64 k-points) to 74 s (40 atoms, 32 k-points) on 16 vCPUs, summing to 50 min.", "Our DFT code, r²SCAN DFPT permittivity and Born charges with their ground state (20 atoms, 32 k-points, further k-points of its own for the field's response): 24 s on 16 vCPUs (AMD EPYC).", "phonopy, phonon spectrum and thermal properties from given force constants (20 atoms): 5 s on 4 vCPUs (AMD EPYC).", "phonopy, phonon density of states from given force constants (20 atoms): 3 s on 4 vCPUs (AMD EPYC).", "Together these used 14 vCPU-hours."]}}